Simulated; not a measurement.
{"formula": "YRu2Ge2", "space_group": "I4/mmm", "property": "phonon-limited electrical resistivity", "method": {"name": "Harmonic phonons and their coupling to the electrons by linear response in r²SCAN, without spin–orbit coupling, and then the Boltzmann equation, whose result our own script scales to the converged plasma energy", "program": "dft", "known_error": "In our tests it gave 0.35 to 1.6 times the measured resistivities of 37 compounds, and typically 0.85 times."}, "notes": ["The mesh of phonons stands for a supercell 12 Å wide. The electrons' smearing of 0.4 eV, with which the phonons were calculated, can hide a weak charge-density wave. For the sums over the Fermi surface, the phonons and their coupling were interpolated onto a much denser mesh.", "The resistivity that is given without an axis is the inverse of the conductivity's mean over directions, the mean free path is a mean too, and the plasma energy a root mean square.", "In our tests on 20 superconductors, λ in r²SCAN was typically 1.5 times the value inferred from experiment."], "caution": "Some of these results are doubtful; see the notes after them.", "values": {"resistivity_300K_microohm_cm": 20, "resistivity_by_axis_300K_microohm_cm": {"a": 27, "c": 14}, "resistivity_rise_300K_percent_per_K": 0.36, "resistivity_77K_microohm_cm": 3.4, "resistivity_of_8nm_wire_along_best_of_three_axes_300K_microohm_cm": 25, "current_weighted_mean_free_path_300K_nm": 7.9, "drude_lifetime_300K_fs": 13, "electronic_thermal_conductivity_by_wiedemann_franz_300K_W_per_m_K": 36, "plasma_energy_eV": 4.3, "plasma_energy_by_axis_eV": {"a": 3.8, "c": 5.2}, "root_mean_square_fermi_speed_1e6_m_per_s": 0.56, "states_of_both_spins_at_fermi_level_per_eV_per_atom": 0.4, "electron_phonon_coupling_lambda": 0.3, "transport_electron_phonon_coupling": 0.32, "phonon_energy_below_which_half_of_the_transport_coupling_lies_meV": 14, "phonon_energy_below_which_half_of_the_resistivity_at_77K_lies_meV": 13}, "structure": {"cell": {"a": 4.242, "c": 9.803}, "sites": [["Y", "2a", 0, 0, 0], ["Ru", "4d", 0, 0.5, 0.25], ["Ge", "4e", 0, 0, 0.3687]], "relaxed_in": "r²SCAN", "starting_structure": "a measured one from the Crystallography Open Database"}, "ground_state": {"method": "r²SCAN", "program": "dft", "energy_above_hull_meV_per_atom": 0, "magnetic_order": "none"}, "notes_on_the_results": {"notes": ["The density of states is averaged over much less than 0.1 eV, and a mean over that range differs from it.", "In μΩ cm, the resistivity is 1207 times the transport coupling, λ_tr, over the square of the plasma energy in eV, times 0.96 for how fully 300 K excites the phonons, and times 1.02 for the rest: the current favours the states that scatter least, and the bands change within kT of the Fermi level. The rise with temperature and the value at 77 K are by Ziman's formula, which at 77 K lay 10 to 80% above the full Boltzmann equation in our tests.", "The wire is a square one along c, the best of three directions at right angles, whose walls scatter every electron diffusely. Wires in other directions may differ: in our two tests on cubic metals, they gave up to 7% more in NiAl, and about twice as much in ReO₃.", "The mean free path isn't scaled to the converged plasma energy, and its convergence with the mesh for the Fermi surface wasn't checked. With an eighth of the points on the mesh for the Fermi surface, the resistivity comes out 6% higher, and changes by up to 6% along single directions, and the wire's differs by under 1%. That is usually mostly the coarser mesh's own error, and no error bar. The full mesh's density of states is within 3% of the converged one. The phonons' own mesh wasn't refined. At q = (0.5, 0, 0.5) in the reciprocal axes of the cell that is given, where a distortion would double the primitive cell, the phonons are merely interpolated, so an instability there could be missed."]}, "run_times": {"this_property": ["r²SCAN single point, 2 runs (5 atoms): 6 s (128 k-points) and 12 s (972 k-points) on 4 vCPUs (AMD EPYC).", "r²SCAN relaxation (5 atoms, 512 k-points, 4 steps): 12 s on 4 vCPUs (AMD EPYC).", "r²SCAN DFPT electron–phonon coupling with its ground state, Boltzmann resistivity and Eliashberg equations (5 atoms, 432 k-points, 16-point q-mesh, 8,192-point fine k- and q-mesh): 37 min on 16 vCPUs (AMD EPYC).", "Together these used 9.8 vCPU-hours."]}}